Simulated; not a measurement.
{"formula": "ThFe4P12", "space_group": "Im-3", "property": "lattice thermal conductivity", "of": {"temperature_K": 600}, "method": {"name": "the phonons' Boltzmann equation with three-phonon, four-phonon and isotope scattering, and wave-like tunnelling between branches, on forces from r²SCAN", "program": "The DFT code, phono3py 4.13 and FourPhonon 1.3, with our own scripts for the force constants and the isotopes' scattering", "known_error": "In our test of r²SCAN near 300 K on 44 crystals that are bonded in three dimensions, it lay typically 13% above single crystals' measured values and 50% above polycrystals', and one in ten was off by a factor of 2. Our tests used an earlier version of our scripts."}, "notes": ["The conductivity is a mean over directions, for the perfect lattice as it is at 0 K, whether or not that survives to this temperature.", "The force constants were fitted to the forces in 52 randomly displaced supercells, with Born charges found by perturbation theory with r²SCAN.", "The strongest bonds set the cubic forces' share, which says little of a loosely held atom.", "The carriers' medians are weighted by the heat that each mode carries, and that of the free path needn't be the product of the other two. These medians follow whichever modes still carry the heat, so more scattering can raise them.", "Branches are counted from the lowest at each wavevector.", "The phonons' mesh has 343 wavevectors, and a listed mode's share of the heat is that of all its equivalent wavevectors together. The modes nearest Γ also stand for the longer waves that the mesh misses, so their shares, and those of the lowest frequencies, depend on the mesh.", "Tunnelling between branches is in the conductivity, and is left out of the shares of the heat and of the medians.", "Wavevectors q are in the reciprocal axes of the conventional cell.", "The vibrations are calculated without spin–orbit coupling, which can shift them with such heavy atoms."], "structure": {"cell": {"a": 7.781}, "sites": [["Th", "2a", 0, 0, 0], ["Fe", "8c", 0.25, 0.25, 0.25], ["P", "24g", 0, 0.1517, 0.3516]], "relaxed_in": "r²SCAN", "starting_structure": "a measured one from the Crystallography Open Database"}, "values": {"conductivity_W_per_m_K": 9.4, "isotopically_pure_conductivity_W_per_m_K": 9.4, "conductivity_in_100_nm_grains_W_per_m_K": 7.2, "frequency_below_which_heat_is_carried_in_100_nm_grains_cm-1": {"50%": 188, "90%": 276}, "percent_of_heat_by_the_lowest_three_branches_in_100_nm_grains": 18, "lattice_thermal_diffusivity_mm2_per_s": 3.3, "isochoric_heat_capacity_MJ_per_m3_K": 2.84, "heat_carriers": {"median_free_path_nm": 18, "median_speed_km_per_s": 3.3, "median_lifetime_ps": 5.1, "percent_of_heat_capacity_that_carries_half_the_heat": 3.3}, "frequency_below_which_heat_is_carried_cm-1": {"50%": 166, "90%": 264}, "percent_of_heat_by_frequency_cm-1": {"0 to 50": 14, "50 to 100": 15, "100 to 150": 14, "150 to 200": 21, "200 to 250": 21, "250 to 300": 9, "300 to 350": 3, "over 350": 3}, "percent_of_heat_by_branch": {"1": 15, "2": 7, "3": 7, "4": 10, "5": 9, "6": 13, "7 to 51": 38}, "modes_that_carry_the_most_heat": [{"branch": 1, "at": "q = (1/7, 1/7, 0)", "equivalent_wavevectors": 12, "frequency_cm-1": 41, "speed_km_per_s": 4.2, "lifetime_ps": 50, "percent_of_heat": 10.8}, {"branch": 3, "at": "q = (1/7, 1/7, 0)", "equivalent_wavevectors": 12, "frequency_cm-1": 63, "speed_km_per_s": 5.7, "lifetime_ps": 16, "percent_of_heat": 6.5}, {"branch": 2, "at": "q = (1/7, 1/7, 0)", "equivalent_wavevectors": 12, "frequency_cm-1": 43, "speed_km_per_s": 4.6, "lifetime_ps": 14, "percent_of_heat": 3.6}, {"branch": 6, "at": "q = (2/7, 1/7, 1/7)", "equivalent_wavevectors": 24, "frequency_cm-1": 144, "speed_km_per_s": 6.2, "lifetime_ps": 4.3, "percent_of_heat": 2.5}, {"branch": 6, "at": "q = (3/7, 1/7, 2/7)", "equivalent_wavevectors": 24, "frequency_cm-1": 193, "speed_km_per_s": 4.6, "lifetime_ps": 4.6, "percent_of_heat": 1.5}, {"branch": 1, "at": "q = (2/7, 1/7, 1/7)", "equivalent_wavevectors": 24, "frequency_cm-1": 64, "speed_km_per_s": 2.6, "lifetime_ps": 12, "percent_of_heat": 1.5}, {"branch": 2, "at": "q = (2/7, 1/7, 1/7)", "equivalent_wavevectors": 24, "frequency_cm-1": 66, "speed_km_per_s": 2.7, "lifetime_ps": 10, "percent_of_heat": 1.4}, {"branch": 6, "at": "q = (3/7, 0, 1/7)", "equivalent_wavevectors": 12, "frequency_cm-1": 174, "speed_km_per_s": 6.7, "lifetime_ps": 3.6, "percent_of_heat": 1.3}], "heat_capacity_weighted_anharmonic_linewidth_percent_of_frequency": 0.7, "cubic_forces_at_classical_thermal_displacements_percent_of_harmonic": 16, "four_phonon_percent_of_heat_carrying_phonons_scattering": 8, "tunnelling_percent_of_conductivity": 4}, "ground_state": {"method": "r²SCAN", "program": "dft", "energy_above_hull_meV_per_atom": 0, "magnetic_order": "none"}, "notes_on_the_results": {"notes": ["The isotopes' scattering is by Tamura's formula, with each atom's density of modes from our own sum over 19,607 wavevectors, in place of phono3py's widths. The Boltzmann equation's time includes two further solutions that were made as checks.", "The conductivity may not be converged, since the mesh of phonons has only 343 wavevectors.", "The conductivity would be 10% higher without four-phonon scattering, and unchanged in the relaxation-time approximation.", "Our own correction for the longest sound waves, which phono3py's mesh samples poorly, gives 9% of the conductivity.", "The grains' walls are taken to scatter every phonon. The conductivity in grains includes 0.42 W/(m K) of tunnelling, which was calculated again with the walls' scattering added to the modes' widths.", "Tunnelling isn't calculated again for the mean values without four-phonon scattering and with one isotope of each element, but is held at 0.42 W/(m K).", "By the fitted force constants, the lowest optical mode at Γ is 96 cm⁻¹, with 69% of its kinetic energy on Th, 19% on P and 13% on Fe; and the lowest mode of the waves that double the cell, at N, is 74 cm⁻¹, moving the atoms mostly across the wavevector, with 93% of its kinetic energy on Th. A mode can be low because its atoms are heavy, so these shares needn't show which atom is held most loosely.", "A separate calculation of its harmonic spectrum, by frozen waves, found no imaginary mode at its own wavevectors.", "The remaining notes are on the crystal's structure and ground state.", "At its size, the gap in r²SCAN is typically 20 to 40% too narrow, by our tests, and can be under half the real one."]}, "run_times": {"this_property": ["Drawing of randomly displaced supercells: 1 s on 4 vCPUs (AMD EPYC).", "r²SCAN single point, 56 runs: from 6 s (51 atoms, 12 k-points) to 34 s (85 atoms, 16 k-points) on 16 vCPUs (AMD EPYC), summing to 17 min.", "r²SCAN DFPT permittivity and Born charges with their ground state (17 atoms, 6×6×6 k-mesh, further k-points of its own for the field's response): 26 s on 16 vCPUs (AMD EPYC).", "phono3py and FourPhonon, phonon Boltzmann transport with three-phonon scattering and randomly sampled four-phonon processes, after a fit of force constants to given forces (17 atoms, 343 three-phonon q-points): 1.7 min on 16 vCPUs (AMD EPYC).", "Together these used 5.0 vCPU-hours."]}}